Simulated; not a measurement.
{"property": "capture of carriers at a defect's level", "host": "bixbyite In₂O₃", "formula": "In2O3", "space_group": "Ia-3", "defect": "Ag on a site of In", "symbol": "Ag_In", "level": "(0/-1)", "lies_on": "site 2 of In's 2 kinds (6 O at a mean 2.19 Å in the crystal)", "series": ["Capture at the levels of Ag_In in bixbyite In₂O₃", "Capture at the (0/-1) level of Ag_In in bixbyite In₂O₃, alone and with a neighbouring defect", "Capture at the (0/-1) level of defects on a site of In in bixbyite In₂O₃", "Capture at the (0/-1) level of Ag on a cation's site, in several hosts"], "method": "Every value is calculated by DFT, and not measured, in our plane-wave PAW DFT code. Each is under its method's name: the screened hybrid HSE06; DD-r²SCAN, which is r²SCAN with a share of 1/ε∞ = 0.232 of unscreened exact exchange; the middle-range hybrid HISS; or plain r²SCAN, whose gap is too narrow. The cell has 160 sites, on r²SCAN's lattice, with one mean-value k-point and smooth cutoffs centred on 510 eV (HSE06 and HISS) and 540 eV (DD-r²SCAN and r²SCAN). Each charge's start came from a search of many sites, shapes and spins in r²SCAN and HSE06. HSE06 relaxed those starts. To find two states that a downhill path joins, one charge's structure is then given the other charge and relaxed. Each method relaxed both states at those spins, and followed each along the line through the minima, with closed shells kept unpolarised. Lower electronic states were searched for at both minima's structures, and not at the other points. The points take a looser SCF tolerance than the default, which moved a test's energy by under 0.2 meV. Where the carrier leaves its orbital on the defect, the difference of the two curves is extended as a straight line. Levels have Kumagai and Oba's correction (Phys. Rev. B 89, 195205), and count from that method's own band edges. The ions beyond the cell are added, as a second vibration that a point charge displaces, to the relaxation energies, Huang–Rhys factors, light, barriers and cross-sections. Cross-sections follow Alkauskas, Yan and Van de Walle (Phys. Rev. B 90, 075202), on each method's anharmonic curves. All take HSE06's electron–phonon coupling with the bands within 26 meV of the edge, uncorrected for the cell's charge, and a point charge's Sommerfeld factor at HSE06's harmonic mean mass. That analysis is by our own code. There is no spin–orbit coupling, dispersion term, vibrational entropy or narrowing of the gap by vibrations.", "lab_check": {"result": "This kind missed most of the marks that were set before it was compared with measurements. Only its levels passed. The figures are HSE06's, mostly for Si, Ge and GaN, and no gate oxide or silicon nitride was checked.", "levels": "Passed in HSE06 and DD-r²SCAN, and missed in the other two. 55 of 57 were found, and missed by 0.13 eV on average (10% of the gap), and by up to 0.67. DD-r²SCAN's missed by 0.13, HISS's by 0.18 and r²SCAN's by 0.28. Differences within a host missed by 0.14 eV, which is 90% of their mean size, though those over 0.2 eV had the right sign in 93% of pairs. The only three in oxides (Ga₂O₃ and ZnO) were all about 0.4 eV too shallow (34 to 71% of their depth). HSE06's gaps of GaN and AlN are 8% too narrow, and the other hybrids' 5 to 16% too wide. Oxides' gaps may be further off.", "relaxation_energies": "Missed. 20 were too large by 0.17 eV on average (53% of the measured mean), as an offset and not a factor, and the other hybrids' were larger still. In GaN about 0.07 eV of that comes from how the measured ones are defined. Changes within a host were good to 28%, and those over 0.1 eV had the right sign in 96% of pairs. Ten phonon energies were 37% too low, largely as they leave out the ions beyond the cell.", "light": "Missed. All 16 energies were too low, by 0.45 eV on average (17%; DD-r²SCAN's missed by 12% and HISS's by 11%) and by up to 1.3 in ZnO, though changes over 0.2 eV within a host all had the right sign. Ten widths in GaN were within 11% on average, but their order was unreliable.", "cross_sections": "Missed badly. 30 of 44 got a value. The 16 that release under three times their relaxation energy were off by a median factor of 10, and by up to 10⁵. The other 14 were off by a median factor of about 6,000, and by up to 10¹⁰ or more, nearly all too low, as were all 7 at attractive centres.", "barriers": "Missed. The cross-sections' own had a value for only 11, which missed by 0.02 eV on average, or as much as their size. Of the 16 classical barriers on the curves, 8 were under 0.1 eV, and the rest were 0.12 to 2.3 eV. So a high barrier or a small cross-section here doesn't show that the real capture is slow."}, "known_error": "A random sample, of 69 levels of 25 defects, was repeated in HSE06 in a cell about twice as large, at one k-point. In gaps over 2 eV the levels moved by 0.3% of the gap on average, the relaxation energies by 1.5% of their mean and the barriers by 5% of theirs. In narrower gaps those were 1.3%, 7% and 27%, the last mostly in a few cases. Cross-sections typically moved under twofold, but at worst by over 10⁵ (in Ge). By the later, fuller set of those repeats, about one in nine distances between the minima, and one in seven Huang–Rhys factors, moved by 10% or more. Searching 26 crossings in all coordinates changed their barriers by about 20% of their mean, and lowered 5 by over 0.1 eV. In a small cell, VASP's HSE06 repeated 172 sums of the two relaxation energies to 0.3% of their mean in the wider gaps, and to 0.5% in the narrower. In one more it ended in another electronic state, and was 55% higher. A barrier that rests on an extended curve is rough. Searching 47 defects again, with three times the random moves, found a state that was over 0.1 eV lower at 5 of their 154 stable charges (3%), all in oxides.", "definitions": "Q is the mass-weighted distance along the straight line from the higher charge's minimum (x = 0) to the lower's (x = 1). A charge's relaxation energy is its energy at the other's structure above its own minimum. Its phonon energy is from the cell's curvature along Q about that minimum, and its Huang–Rhys factor counts the phonons in its relaxation. A barrier on the curves is the least classical energy at which the two states meet, with the carrier at its band's edge. Tunnelling or a crossing off the line can make a real activation energy far lower, and a repulsive centre's field adds to it. Marcus's is (released − λ)²/4λ, for the mean relaxation energy λ, where the two are within twofold. A capture is inverted if it releases more than the final charge's relaxation energy. Light's energies are vertical ones, between the level and that band's edge. They're given where they lie in the gap and both charges keep the carrier on the defect, and don't show that it glows. A width is at half height, for a Gaussian. It takes one vibration along the line for all those in the cell, and so is narrower than they would give wherever soft and stiff ones both take part. A cross-section is for direct capture by many phonons alone, into one final structure, and is the coefficient over √(3kT/m), with the density-of-states mass. It leaves out capture through excited or hydrogen-like states, other vibrations, Auger capture and light, so a real one can be far larger. The carrier is taken to be in its band, though many oxides trap holes by themselves. A host's atom between the sites, with an empty site beside it, has sometimes just swung aside by about 1 Å, with its bonds whole. A small v is a vacancy.", "notes_with_values_in_HSE06_unless_they_name_another_method": ["In this host HSE06 traps a hole with no defect, about 0.12 eV from its band's edge. So a defect binds one only by as much as its level is deeper than that."], "band_gap_eV": {"HSE06": 2.6, "DD-r²SCAN": 3.52, "HISS": 3.55, "r²SCAN": 1.67}, "level_above_valence_band_eV": {"HSE06": 1.91, "DD-r²SCAN": 2.23, "HISS": 2.15, "r²SCAN": 1.46}, "distance_between_the_minima_u½Å": {"HSE06": 2.03, "DD-r²SCAN": 2.03, "HISS": 2.13, "r²SCAN": 1.87}, "longest_move_of_an_atom_Å": {"HSE06": 0.2, "DD-r²SCAN": 0.2, "HISS": 0.21, "r²SCAN": 0.19}, "part_of_each_relaxation_energy_from_ions_beyond_the_cell_eV": 0.22, "states": [{"charge": 0, "net_spin_μB": 0, "structure_in_HSE06": "One Ag lies on a 6-fold site of In, with 6 O at 1.98 to 2.55 Å.", "relaxation_energy_eV": {"HSE06": 0.96, "DD-r²SCAN": 0.99, "HISS": 1.11, "r²SCAN": 0.77}, "phonon_energy_meV": {"HSE06": 42, "DD-r²SCAN": 43, "HISS": 45, "r²SCAN": 40}, "Huang_Rhys_factor": {"HSE06": 20.0, "DD-r²SCAN": 21.0, "HISS": 23.0, "r²SCAN": 17.0}}, {"charge": -1, "net_spin_μB": 1, "structure_in_HSE06": "One Ag lies on a 6-fold site of In, with 6 O at 2.12 to 2.52 Å.", "relaxation_energy_eV": {"HSE06": 1.08, "DD-r²SCAN": 1.13, "HISS": 1.26, "r²SCAN": 0.87}, "phonon_energy_meV": {"HSE06": 39, "DD-r²SCAN": 40, "HISS": 41, "r²SCAN": 38}, "Huang_Rhys_factor": {"HSE06": 25.0, "DD-r²SCAN": 26.0, "HISS": 29.0, "r²SCAN": 20.0}}], "electron_capture": {"reaction": "Ag_In(0) + e⁻ → Ag_In(-1)", "centre": "neutral", "energy_released_eV": {"HSE06": 0.69, "DD-r²SCAN": 1.29, "HISS": 1.4, "r²SCAN": 0.21}, "barrier_on_the_curves_eV": {"HSE06": 0.03, "DD-r²SCAN": 0.01, "HISS": 0.0}, "Marcus's_barrier_eV": {"HSE06": 0.03, "DD-r²SCAN": 0.01, "HISS": 0.01, "r²SCAN": 0.12}, "emitted_light_eV": {"DD-r²SCAN": 0.16, "HISS": 0.14}, "absorbed_light_that_frees_the_carrier_eV": {"HSE06": 1.65, "DD-r²SCAN": 2.29, "HISS": 2.51, "r²SCAN": 0.98}, "doubts_on_the_cross_section": "With the coupling at Ag_In(0) instead, HSE06 gives 2.9e-18 cm².", "direct_multiphonon_cross_section_at_300_K_cm²": {"HSE06": 1.5e-19, "DD-r²SCAN": 4.9e-19, "HISS": 5.2e-19, "r²SCAN": 3.4e-21}, "its_range_among_the_hybrids_in_decades": 0.5, "in_HSE06": {"coupling_eV_per_u½Å": 0.0003, "coupling_taken_at": "Ag_In(-1)", "Sommerfeld_factor_at_300_K": 1.0, "coefficient_at_300_K_cm³_per_s": 3.6e-12, "cross_section_cm²": {"150 K": 1.7e-19, "450 K": 1.3e-19}, "its_activation_energy_near_300_K_eV": -0.01}}, "hole_capture": {"reaction": "Ag_In(-1) + h⁺ → Ag_In(0)", "centre": "attractive", "energy_released_eV": {"HSE06": 1.91, "DD-r²SCAN": 2.23, "HISS": 2.15, "r²SCAN": 1.46}, "Marcus's_barrier_eV": {"HSE06": 0.2, "DD-r²SCAN": 0.32, "HISS": 0.19, "r²SCAN": 0.12}, "emitted_light_eV": {"HSE06": 0.96, "DD-r²SCAN": 1.23, "HISS": 1.03, "r²SCAN": 0.69}, "its_width_at_0_K_eV": {"HSE06": 0.46, "DD-r²SCAN": 0.47, "HISS": 0.5, "r²SCAN": 0.42}, "absorbed_light_that_frees_the_carrier_eV": {"DD-r²SCAN": 3.36, "HISS": 3.41}, "doubts_on_the_cross_section": "An attractive centre often captures much faster through its hydrogen-like states.", "direct_multiphonon_cross_section_at_300_K_cm²": {"HSE06": 5.3e-17, "DD-r²SCAN": 9.6e-19, "HISS": 4.8e-17, "r²SCAN": 6e-16}, "its_range_among_the_hybrids_in_decades": 1.7, "in_HSE06": {"coupling_eV_per_u½Å": 0.0082, "coupling_taken_at": "Ag_In(0)", "Sommerfeld_factor_at_300_K": 33.0, "coefficient_at_300_K_cm³_per_s": 2.8e-10, "cross_section_cm²": {"150 K": 2.8e-17, "450 K": 1.3e-16}, "its_activation_energy_near_300_K_eV": 0.05}}, "agreement_between_methods": {"the_level_lies": {"in the gap's upper half": "HSE06, DD-r²SCAN, HISS and r²SCAN"}, "the_lower_barrier_on_the_curves_is": {"the electron's": "HSE06, DD-r²SCAN, HISS and r²SCAN"}, "the_electron's_capture_is": {"not inverted": "HSE06 and r²SCAN", "inverted": "DD-r²SCAN and HISS"}, "the_hole's_capture_is": {"inverted": "HSE06, DD-r²SCAN, HISS and r²SCAN"}, "range_of_λ_among_the_hybrids_as_percent_of_its_mean": 15}, "atoms_in_HSE06": {"orbital_that_takes_the_carrier": "By Löwdin's projections at x = 0.5 and one k-point, which can make like atoms differ, it has 35% on Ag1 (mostly d), 15% on O1 (mostly p), 15% on O2 (mostly p), 12% on O3 (mostly p) and 12% on O4 (mostly p), and 1% on the half of the atoms that is furthest from the defect.", "bonds_and_near_distances_that_change_most_Å_from_0_to_-1": ["O3–Ag1 2.104 → 2.285", "O4–Ag1 2.106 → 2.286", "O1–Ag1 1.984 → 2.118", "O2–Ag1 1.985 → 2.118", "In2–O2 2.230 → 2.151", "O1–In1 2.230 → 2.151"], "columns": "atom | place at x = 0, in Å from the defect's middle | move to x = 1, in Å | moments at x = 0 and 1, in μB | Bader charges likewise", "nearest_atoms": ["Ag1 | 0.00 0.00 0.00 | 0.00 0.00 -0.03 | 0.00 0.50 | 1.25 1.03", "O1 | -0.95 1.07 1.38 | -0.06 0.08 0.06 | 0.00 0.13 | -1.14 -1.22", "O2 | 0.95 -1.07 1.38 | 0.06 -0.08 0.06 | 0.00 0.13 | -1.14 -1.22", "O3 | 1.27 -1.08 -1.28 | 0.14 -0.11 -0.09 | 0.00 0.10 | -1.18 -1.26", "O4 | -1.27 1.08 -1.28 | -0.14 0.11 -0.09 | 0.00 0.10 | -1.18 -1.26", "O5 | 1.50 1.77 -1.08 | -0.02 -0.02 -0.01 | 0.00 0.00 | -1.30 -1.30", "O6 | -1.50 -1.77 -1.08 | 0.02 0.02 -0.01 | 0.00 0.00 | -1.30 -1.30", "In1 | 0.02 2.55 2.73 | -0.03 0.00 0.00 | 0.00 0.00 | 1.98 1.97", "In2 | -0.03 -2.55 2.73 | 0.03 0.00 0.00 | 0.00 0.00 | 1.98 1.97"]}, "curves_in_HSE06": {"columns": "x | Q in u½Å | the cell's energy in eV above its own minimum, of Ag_In(0) | of Ag_In(-1). Brackets mark a point that the curve leaves out, as one charge's electrons are changing their state there or before it, and a dash one that wasn't obtained.", "points": ["-1.48 | -3.00 | 2.636 | –", "-1.13 | -2.29 | 1.430 | –", "-0.78 | -1.58 | 0.628 | –", "-0.41 | -0.84 | 0.163 | (1.599)", "0.00 | 0.00 | 0.000 | 0.862", "0.25 | 0.51 | 0.053 | 0.469", "0.50 | 1.01 | 0.201 | 0.202", "0.75 | 1.52 | 0.433 | 0.049", "1.00 | 2.03 | 0.734 | 0.000", "1.42 | 2.88 | 1.368 | 0.127", "1.92 | 3.90 | 2.266 | 0.577", "2.47 | 5.00 | (3.297) | 1.374", "3.07 | 6.23 | – | 2.565"]}, "host_crystal": {"primitive_cell_Å": ["5.0785 5.0785 5.0785", "5.0785 -5.0785 -5.0785", "-5.0785 5.0785 -5.0785"], "supercell_matrix": [[-1, 1, 0], [-1, -1, -2], [-1, -2, -1]], "nearest_image_Å": 14.4, "means_over_directions_in_r²SCAN": {"optical_permittivity": 4.31, "static_permittivity": 10.5, "mean_longitudinal_optical_phonon_meV": 70}, "masses_of_one_band_and_valley_in_HSE06": {"electron": {"density_of_states": 0.22, "harmonic_mean": 0.22}, "hole": {"density_of_states": 5.0, "harmonic_mean": 4.4}}}, "run_times": ["HSE06 relaxation and search for lower electronic states in our DFT code, 3 runs (160 atoms): 22 to 29 s each on one H100.", "HSE06 in our DFT code: both charges' relaxations, the points of both curves, and the searches for lower electronic states (160 atoms): 210 s on one H100.", "HSE06 relaxation of the perfect supercell, and band edges in the primitive cell, in our DFT code (160 atoms): 18 s on one H200.", "HSE06 electron–phonon couplings with the band edges in our DFT code (160 atoms): 248 s on one H100.", "DD-r²SCAN in our DFT code: both charges' relaxations, the points of both curves, and the searches for lower electronic states (160 atoms): 393 s on one H100.", "DD-r²SCAN relaxation of the perfect supercell, and band edges in the primitive cell, in our DFT code (160 atoms): 17 s on one H100.", "HISS in our DFT code: both charges' relaxations, the points of both curves, and the searches for lower electronic states (160 atoms): 279 s on one H100.", "HISS relaxation of the perfect supercell, and band edges in the primitive cell, in our DFT code (160 atoms): 38 s on one H200.", "r²SCAN in our DFT code: both charges' relaxations, the points of both curves, and the searches for lower electronic states (160 atoms): 1,029 s on 32 vCPUs (AMD EPYC 9755).", "r²SCAN relaxation of the perfect supercell, and band edges in the primitive cell, in our DFT code (160 atoms): 28 s on 32 vCPUs (AMD EPYC)."]}